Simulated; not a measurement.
{"formula": "Sr3Rh2Sn7", "space_group": "Cmmm", "property": "plasma frequency and Fermi velocity", "method": {"name": "r²SCAN", "program": "The DFT code and BoltzTraP2 26.3.1", "known_error": "In our tests on 28 metals, its plasma frequencies missed the measured ones by 13% in the median and were mostly too high, most of all in the magnets Fe and FeSn, at 1.7 and 2.6 times the measured."}, "notes": ["BoltzTraP2 interpolated the bands from 2115 irreducible k-points. The sums over the Fermi surface are at 300 K, without spin–orbit coupling. The plasma frequency is Drude's, unscreened. All electrons are taken to have one mean free path λ, which isn't calculated. Correlations that make electrons heavier are left out."], "values": {"plasma_frequency_eV": 3.73, "rms_fermi_velocity_1e5_m_per_s": 5.34, "resistivity_times_mean_free_path_1e-16_ohm_m2": 19.8, "lowest_plasma_frequency_eV": 2.19, "highest_plasma_frequency_eV": 4.37, "resistivity_times_mean_free_path_along_best_axis_1e-16_ohm_m2": 15.0, "resistivity_times_mean_free_path_along_worst_axis_1e-16_ohm_m2": 52.6}, "structure": {"cell": {"a": 4.705, "b": 28.303, "c": 4.79}, "sites": [["Sr", "2a", 0, 0, 0], ["Sr", "4j", 0, 0.3179, 0.5], ["Rh", "4i", 0, 0.1274, 0], ["Sn", "2c", 0.5, 0, 0.5], ["Sn", "4i", 0, 0.2192, 0], ["Sn", "4i", 0, 0.4138, 0], ["Sn", "4j", 0, 0.0872, 0.5]], "relaxed_in": "r²SCAN", "starting_structure": "a calculated one from the Alexandria database"}, "ground_state": {"method": "r²SCAN", "program": "dft", "energy_above_hull_meV_per_atom": 39, "magnetic_order": "none"}, "notes_on_the_results": {"notes": ["The plasma frequency is 4.37 eV along c, 4.24 along a and 2.19 along b, with a root mean square of 3.73. On their own k-mesh, these sums have 0.50 states per eV and atom at the Fermi level.", "The resistivity times λ is 15.0 × 10⁻¹⁶ Ω m² along c, 15.2 along a and 52.6 along b, with a harmonic mean of 19.8."]}, "run_times": {"this_property": ["r²SCAN single point with band energies, 10 runs (12 atoms, 160 k-points): from 14 s (bands at 60 k-points) to 53 s (bands at 1,057 k-points) on 16 vCPUs (AMD EPYC), summing to 4.8 min.", "BoltzTraP2, band interpolation and Boltzmann transport, 5 runs (12 atoms, 7 bands): from 2 s (60 irreducible k-points) to 28 s (2,115 irreducible k-points) on 4 vCPUs (AMD EPYC), summing to 41 s.", "Together these used 80 vCPU-minutes."]}}